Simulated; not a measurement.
{"series": "La in place of the oxide's cation, in a stack of amorphous ZrO₂ between TiN(001) electrodes with 5.2 more O per nm², by its depth", "what_changes": "its depth", "about": "These values are gathered from the members' own records, and the series may have further members that aren't given here. A pair of members is compared in the methods that have both. The methods disagree on it if two put it in opposite orders, each by more than any stated margin, and it's otherwise too close to tell if one is within that margin. Signs are counted likewise. A percentage is null where the mean size is within the margin. Agreement between methods doesn't show that they're right.", "quantities": [{"quantity": "the formation energy at the electrode's Fermi level, with atoms from their elements, in eV", "methods_and_checks": ["Plane-wave PAW DFT, with waves that fade out about a cutoff of 510 eV and end at 561, a shifted 2×2×1 k-mesh and 0.2 eV of Gaussian smearing, extrapolated to none. The meta-GGA r²SCAN relaxed all the atoms, and so did the screened hybrid HSE06 for a defect that was put over 3.5 Å into the oxide. The other values, with the meta-GGA LAK's and the GGA PBEsol's, are single points on r²SCAN's structures. Each functional's last run had a search for lower electronic states, and a free spin unless a note says otherwise. A hybrid gives the oxide the widest gap of these, and is the least suited to the metal. Against 10 measured barriers for electrons, in stacks with stoichiometric interfaces, HSE06 was 1.34 eV off on average (42% of their size), mostly too low. That failed our check, as it did no better between like cases than predicting no change. Against 8 measured barriers for electrons, in stacks with oxidised interfaces, HSE06 was 0.80 eV off on average (25% of their size), mostly too low. That failed our check, as it did no better between like cases than predicting no change. A defect's shift of the barrier had the measured sign in 9 of 9 cases in HSE06, as a median over sites, though 7 of those medians were under 0.1 eV. No formation energy or size of a shift was checked. The members also differ in their sites' own bonding. The cell is neutral, so any charge on the defect comes from the electrodes, whose Fermi level sets it. Every value is for this cell's 8.6 × 10¹³ defects per cm², with no correction to a lone defect. Inside the oxide that density favours smaller charges, lowers a positive defect's levels and raises a negative one's. No value has vibrations or temperature."], "members": [{"member": "2.7 Å from the electrode's outer plane at interface 1, where Zr203 had six O and one N", "HSE06": 0.1, "LAK": 0.42, "r²SCAN": 0.22, "PBEsol": 0.08}, {"member": "8.9 Å from the electrode's outer plane at interface 1, in the amorphous ZrO₂, where Zr135 had six O", "note": "Its charge state is −1 in HSE06, LAK and r²SCAN. In HSE06 and r²SCAN the bonding also changed over 5 Å from the defect (10 bonds), which is particular to this model, and the bands' shifts include that dipole. Atoms there moved by up to 1.1 Å, so in another cell the energy could differ by half an eV or more. ", "HSE06": 0.43, "LAK": 0.66, "r²SCAN": 0.49}], "agreement": {"margin": 0.05, "all methods": {"on_each_member's_sign": {"agree": 2, "disagree": 0}, "on_each_pair's_order": {"agree": 1, "disagree": 0}}, "LAK against HSE06": {"on_each_member's_sign": {"agree": 2, "disagree": 0}, "on_each_pair's_order": {"agree": 1, "disagree": 0}, "mean_difference": 0.275, "mean_absolute_difference_as_percent_of_the_mean_size": 103.8, "mean_absolute_difference_in_changes_between_members_as_percent_of_their_mean_size": 27.3}, "r²SCAN against HSE06": {"on_each_member's_sign": {"agree": 2, "disagree": 0}, "on_each_pair's_order": {"agree": 1, "disagree": 0}, "mean_difference": 0.09, "mean_absolute_difference_as_percent_of_the_mean_size": 34.0, "mean_absolute_difference_in_changes_between_members_as_percent_of_their_mean_size": 18.2}}}]}